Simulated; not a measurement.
{"series": "β-Hydride elimination from NHEt in Si(NHEt)Z3, in the gas", "what_changes": "the ligand Z, which stays", "about": "These values are gathered from the members' own records, and the series may have further members that aren't given here. A pair of members is compared in the methods that have both. The methods disagree on it if two put it in opposite orders, each by more than any stated margin, and it's otherwise too close to tell if one is within that margin. Signs are counted likewise. A percentage is null where the mean size is within the margin. Agreement between methods doesn't show that they're right.", "quantities": [{"quantity": "the reaction's enthalpy at 298 K, in kJ/mol", "methods_and_checks": ["Single points, in Gaussian bases, on PBE0-D3(BJ) structures, with shared vibrational and spin–orbit terms. CCSD(T) is in a triple-zeta basis, with MP2's correction to quadruple zeta. A member may never have been made. The check that follows covers only the members that are marked as within it. On 16 measured enthalpies of reductive elimination (of H2, CH4, SiH4 or a halogen, mostly from groups 13 and 14), ωB97M-V is off by a mean of 11 kJ/mol (3.7%), and passes the marks that were set beforehand."], "members": [{"member": "SiH3(NHEt) (Z = H)", "ωB97M-V": 130.3, "PBE0-D3(BJ)": 138.2, "r²SCAN-D4": 130.7, "ωB97M(2)": 130.1, "CCSD(T)": 127.2}, {"member": "SiMe3(NHEt) (Z = Me)", "ωB97M-V": 145.6, "PBE0-D3(BJ)": 151.9, "r²SCAN-D4": 145.2, "ωB97M(2)": 144.4, "CCSD(T)": 142.5}, {"member": "SiF3(NHEt) (Z = F)", "ωB97M-V": 165.7, "PBE0-D3(BJ)": 173.7, "r²SCAN-D4": 168.0, "ωB97M(2)": 163.2, "CCSD(T)": 161.3}, {"member": "SiCl3(NHEt) (Z = Cl)", "ωB97M-V": 165.6, "PBE0-D3(BJ)": 172.8, "r²SCAN-D4": 165.9, "ωB97M(2)": 165.3, "CCSD(T)": 161.7}, {"member": "Si(NHEt)(NMe2)3 (Z = NMe2, dimethylamido)", "ωB97M-V": 160.4, "PBE0-D3(BJ)": 165.5, "r²SCAN-D4": 159.1, "ωB97M(2)": 157.6, "CCSD(T)": 156.1}, {"member": "Si(NHEt)(OMe)3 (Z = OMe, methoxo)", "ωB97M-V": 164.4, "PBE0-D3(BJ)": 171.1, "r²SCAN-D4": 165.4, "ωB97M(2)": 162.4, "CCSD(T)": 161.0}], "agreement": {"margin": 4.0, "all methods": {"on_each_member's_sign": {"agree": 6, "disagree": 0}, "on_each_pair's_order": {"agree": 11, "disagree": 0, "too_close_to_tell": 4}}, "PBE0-D3(BJ) against ωB97M-V": {"on_each_member's_sign": {"agree": 6, "disagree": 0}, "on_each_pair's_order": {"agree": 11, "disagree": 0, "too_close_to_tell": 4}, "mean_difference": 6.87, "mean_absolute_difference_as_percent_of_the_mean_size": 4.4, "mean_absolute_difference_in_changes_between_members_as_percent_of_their_mean_size": 8.2}, "r²SCAN-D4 against ωB97M-V": {"on_each_member's_sign": {"agree": 6, "disagree": 0}, "on_each_pair's_order": {"agree": 11, "disagree": 0, "too_close_to_tell": 4}, "mean_difference": 0.383, "mean_absolute_difference_as_percent_of_the_mean_size": 0.6, "mean_absolute_difference_in_changes_between_members_as_percent_of_their_mean_size": 9.3}, "ωB97M(2) against ωB97M-V": {"on_each_member's_sign": {"agree": 6, "disagree": 0}, "on_each_pair's_order": {"agree": 11, "disagree": 0, "too_close_to_tell": 4}, "mean_difference": -1.5, "mean_absolute_difference_as_percent_of_the_mean_size": 1.0, "mean_absolute_difference_in_changes_between_members_as_percent_of_their_mean_size": 8.5}, "CCSD(T) against ωB97M-V": {"on_each_member's_sign": {"agree": 6, "disagree": 0}, "on_each_pair's_order": {"agree": 11, "disagree": 0, "too_close_to_tell": 4}, "mean_difference": -3.7, "mean_absolute_difference_as_percent_of_the_mean_size": 2.4, "mean_absolute_difference_in_changes_between_members_as_percent_of_their_mean_size": 4.4}}}, {"quantity": "the saddle point's enthalpy over the separate reactants at 298 K, in kJ/mol", "methods_and_checks": ["Single points, in Gaussian bases, on PBE0-D3(BJ) structures, with shared vibrational and spin–orbit terms. CCSD(T) is in a triple-zeta basis, with MP2's correction to quadruple zeta. A member may never have been made. The check that follows covers only the members that are marked as within it. A check on 9 measured activation energies (of β-hydride elimination from alkyls of B, Al and Ga, and of the decay of SiH4, Si2H6 and GeH4) missed its marks, as only 5 gave a saddle in PBE0. With ωB97M-V added for such saddles, 9 of the same cases give one, and ωB97M-V is off by a mean of 10 kJ/mol (6.3%), and most on Si2H6, whose saddle lies under its products. Its changes between like molecules are 83% off, and too few are clear for a verdict."], "members": [{"member": "SiH3(NHEt) (Z = H)", "ωB97M-V": 314.2, "PBE0-D3(BJ)": 300.8, "r²SCAN-D4": 290.4, "ωB97M(2)": 321.6, "CCSD(T)": 320.5}, {"member": "SiMe3(NHEt) (Z = Me)", "ωB97M-V": 326.3, "PBE0-D3(BJ)": 317.6, "r²SCAN-D4": 310.0, "ωB97M(2)": 330.1, "CCSD(T)": 330.0}, {"member": "SiF3(NHEt) (Z = F)", "ωB97M-V": 301.8, "PBE0-D3(BJ)": 295.3, "r²SCAN-D4": 286.0, "ωB97M(2)": 308.9, "CCSD(T)": 315.3}, {"member": "SiCl3(NHEt) (Z = Cl)", "ωB97M-V": 297.2, "PBE0-D3(BJ)": 286.7, "r²SCAN-D4": 278.6, "ωB97M(2)": 303.2, "CCSD(T)": 305.2}, {"member": "Si(NHEt)(NMe2)3 (Z = NMe2, dimethylamido)", "ωB97M-V": 319.7, "PBE0-D3(BJ)": 308.8, "r²SCAN-D4": 297.1, "ωB97M(2)": 319.6, "CCSD(T)": 320.8}, {"member": "Si(NHEt)(OMe)3 (Z = OMe, methoxo)", "ωB97M-V": 314.4, "PBE0-D3(BJ)": 307.0, "r²SCAN-D4": 296.7, "ωB97M(2)": 317.9, "CCSD(T)": 321.2}], "agreement": {"margin": 4.0, "all methods": {"on_each_member's_sign": {"agree": 6, "disagree": 0}, "on_each_pair's_order": {"agree": 12, "disagree": 0, "too_close_to_tell": 3}}, "PBE0-D3(BJ) against ωB97M-V": {"on_each_member's_sign": {"agree": 6, "disagree": 0}, "on_each_pair's_order": {"agree": 13, "disagree": 0, "too_close_to_tell": 2}, "mean_difference": -9.57, "mean_absolute_difference_as_percent_of_the_mean_size": 3.1, "mean_absolute_difference_in_changes_between_members_as_percent_of_their_mean_size": 23.5}, "r²SCAN-D4 against ωB97M-V": {"on_each_member's_sign": {"agree": 6, "disagree": 0}, "on_each_pair's_order": {"agree": 13, "disagree": 0, "too_close_to_tell": 2}, "mean_difference": -19.1, "mean_absolute_difference_as_percent_of_the_mean_size": 6.1, "mean_absolute_difference_in_changes_between_members_as_percent_of_their_mean_size": 30.0}, "ωB97M(2) against ωB97M-V": {"on_each_member's_sign": {"agree": 6, "disagree": 0}, "on_each_pair's_order": {"agree": 12, "disagree": 0, "too_close_to_tell": 3}, "mean_difference": 4.62, "mean_absolute_difference_as_percent_of_the_mean_size": 1.5, "mean_absolute_difference_in_changes_between_members_as_percent_of_their_mean_size": 25.3}, "CCSD(T) against ωB97M-V": {"on_each_member's_sign": {"agree": 6, "disagree": 0}, "on_each_pair's_order": {"agree": 12, "disagree": 0, "too_close_to_tell": 3}, "mean_difference": 6.57, "mean_absolute_difference_as_percent_of_the_mean_size": 2.1, "mean_absolute_difference_in_changes_between_members_as_percent_of_their_mean_size": 37.8}}}]}